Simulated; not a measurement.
{"formula": "Pd3Cu2Au6", "space_group": "P-1", "property": "Bader charges", "method": {"name": "r²SCAN, with Bader's analysis of the density", "program": "our DFT code", "known_error": "In our tests on over 100 crystals, our DFT code's and VASP's mean charges of an element differed by 0.01 e in the median, and by about 0.3 e at most, in perchlorates, where our DFT code's match a calculation with all the electrons."}, "notes": ["A Bader charge is not an oxidation state: in a salt it's usually smaller, and in an alloy it also counts how the atoms share the space.", "Our own script averages the atoms' charges, and gives any maximum of the density on a bond between two like atoms of a non-metal or metalloid to those atoms.", "Electrons between the atoms, as in an electride, count as an atom's unless the density has a maximum there.", "The values leave out spin–orbit coupling."], "structure": {"cell": {"a": 4.884, "b": 6.218, "c": 6.333, "alpha": 107.71, "beta": 97.06, "gamma": 104.15}, "sites": [["Pd", "1a", 0, 0, 0], ["Pd", "2i", 0.2768, 0.1033, 0.4557], ["Cu", "2i", 0.3634, 0.4525, 0.2774], ["Au", "2i", 0.089, 0.3618, 0.8176], ["Au", "2i", 0.1886, 0.7243, 0.6332], ["Au", "2i", 0.4571, 0.8128, 0.0927]], "relaxed_in": "r²SCAN", "starting_structure": "a calculated one from the Alexandria database"}, "values": {"mean_charges_e": {"Pd": 0.0, "Cu": 0.38, "Au": -0.13}, "mean_basin_volumes_Å3": {"Pd": 15.4, "Cu": 11.5, "Au": 17.4}}, "ground_state": {"method": "r²SCAN", "program": "our DFT code", "energy_above_hull_meV_per_atom": 30, "magnetic_order": "none"}, "run_times": {"this_property": ["Our DFT code, r²SCAN single point with Bader charges (11 atoms, 560 k-points): 42 s on 16 vCPUs (AMD EPYC)."]}}